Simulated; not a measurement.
{"case": "Na as an interstitial at the interface of SiO₂ on Si(111), abrupt model", "method": "The results below are calculated by density functional theory, and not measured. Each follows the name of its functional. The learned potential PET-MAD relaxed 221 starting structures. From its lowest, the roomiest holes and displacements of the best, r²SCAN in our DFT code (PAW, 500 eV, Gaussian smearing of 0.1 eV) relaxed 34 to 0.02 eV/Å on a shifted 3×3 k-mesh, and gave the listed sites' values on 6×6. The slab has a dipole correction. Its two ends are held, at the distance that PET-MAD's relaxation or else the clean cell gave, unless r²SCAN's stress across it was over 0.3 GPa and so reset that. HSE06, also in our DFT code, ran on the whole cell at r²SCAN's structures. Its value is its difference from r²SCAN on 3×3, added to r²SCAN's. Taking that on 2×2 instead moves the energies and shifts that are given by up to 0.14 eV. For 1 of HSE06's sites our DFT code warned that a state with a gap or unpaired electrons might lie lower, which wasn't pursued. For the lower density, only each region's lowest site, and any undistorted rival of a distorted one, were relaxed again by r²SCAN in a wider cell, with spin where they had it and values on 3×3. The meshes leave a change of under about 0.03 eV between the densities unresolved. A site has spin only where a moment is given. Nothing has spin–orbit coupling.", "check_against_measurements": "This method failed its check against measurements: at Si/SiO₂, r²SCAN missed six segregation energies from silicon's interior by 0.46 eV (root mean square), binding all five donors and acceptors 0.4 to 0.5 eV too weakly, and HSE06 did no better. Four energies that involve the oxide's interior put the dopant 2.5 to 4.6 eV too high there, and five potential steps missed measured changes in the band offset, mostly at unknown densities of dopant, by 1.06 eV, against 0.64 eV for guessing no change. No measurement tested the offsets themselves, which site is lowest, or any interface but SiO₂ on Si and on SiC.", "numerical_checks": "In 13 cases at insulators, r²SCAN single points in VASP came within 0.06 eV of our DFT code's for one segregation energy each and any shift, and a finer k-mesh moved those by up to 0.03 eV. A longer search found one lower site for that energy, of N by 0.18 eV, and a form of Se in Si that only a dense sheet can take.", "limits": "This is one ordered interface at 0 K, with one dopant atom in each cell. It has no steps, dislocations, vacancies, clusters or second phases, which can dominate a real sample, and nothing tests whether so much of the dopant would dissolve.", "interface": "Calculated figures here are r²SCAN's, unless another method is named. The slab has 30 Å of Si(111), at r²SCAN's lattice constant (a = 5.444 Å), under 14 Å of SiO₂. The oxide is one small network of SiO₄ tetrahedra, of about 2.4 g/cm³ on average, which stands in for the glass but repeats with the cell. The middle of its widest cage is about 2.8 Å from the nearest atom. No bond dangles, and hydrogen closes both outer faces. The cell has four Si atoms that bond both to O and to the semiconductor, with which they are counted. They lie in one plane, and each has one O neighbour. It is from 256 networks that were annealed by switching bonds under a model of springs. Of the denser ones with this bonding, the learned potential PET-MAD picked and annealed four of low energy, and r²SCAN's energies chose among those. A real interface has many local structures, and this is only one. It was relaxed in r²SCAN with its top free, and its outer atoms at both ends are held from then on. Two dozen coolings of 3 ps with PET-MAD, which began at 700 to 1900 K, reached no lower structure (by more than 0.015 eV, once r²SCAN had relaxed the nearest).", "definitions": "The segregation energy is that of the cell with Na on the lowest site found at the interface, less that with it on the lowest found in one side's interior, both as an interstitial. It is negative where the dopant prefers the interface, which reaches from about 2.8 Å under the boundary to 2.9 Å over it. The boundary is the height at which Si, below, meets SiO₂. The energies in sites count from that lowest site at the interface. Every cell is neutral and has one dopant, so in an interior too the dopants form a sheet. Its carriers can pass to the other side, 1 to 2 nm away, so that reference isn't a bulk crystal's at a set Fermi level. The shift, or potential step, is the rise that the dopant gives to the bands of SiO₂ against those of Si, from the electrostatic potential at each side's deep atoms. Na was also tried in place of O or Si, with DFT only where the potential put that near the lowest. Sites that replace different atoms are compared at the chemical potentials that the crystals Si and SiO₂ set, which is the oxygen-poor limit, with silica or germania in the quartz form.", "warnings": ["Some of these results are doubtful; see the notes after them."], "dopant_density_in_1e14_per_cm2": 1.95, "segregation_energy_eV": {"from the interior of Si": {"r2SCAN": -2.42, "HSE06": -2.38}, "from the interior of SiO₂": {"r2SCAN": null, "HSE06": null}}, "potential_step_eV": {"r2SCAN": -2.34, "HSE06": -2.44}, "lowest_site_at_the_interface": {"relaxed_in": "r2SCAN", "place": "the interface", "sort": "as an interstitial", "height_over_the_boundary_A": 1.4, "neighbours": "5 O at 2.44 to 2.81 Å and 5 Si at 3.05 to 3.24 Å"}, "partition_energy_eV": {"inside SiO₂ less inside Si": {"r2SCAN": null, "HSE06": null}}, "at_a_lower_density_in_r2SCAN": {"dopant_density_in_1e14_per_cm2": 0.49, "segregation_energy_eV": {"from the interior of Si": -2.77, "from the interior of SiO₂": null}, "potential_step_eV": -0.93, "neighbours_at_the_interface": "5 O at 2.35 to 2.72 Å"}, "over_all_sorts_of_site_in_r2SCAN": {"lowest_sort": {"at the interface": "in place of O", "inside Si": "as an interstitial"}, "segregation_energy_eV": {"from the interior of Si": -2.42}, "potential_step_eV": -2.13}, "sites": [{"relaxed_in": "r2SCAN", "place": "the interior of Si", "sort": "as an interstitial", "height_over_the_boundary_A": -12.5, "neighbours": "10 Si at 2.49 to 2.81 Å", "counts_as_the_interface": false, "energy_eV": {"r2SCAN": 2.42, "HSE06": 2.38}, "raises_the_upper_ends_levels_against_the_lowers_by_eV": {"r2SCAN": -0.12}}, {"relaxed_in": "r2SCAN", "place": "the interior of Si", "sort": "as an interstitial", "height_over_the_boundary_A": -11.8, "neighbours": "10 Si at 2.49 to 2.80 Å", "counts_as_the_interface": false, "energy_eV": {"r2SCAN": 2.42}, "raises_the_upper_ends_levels_against_the_lowers_by_eV": {"r2SCAN": -0.14}}, {"relaxed_in": "r2SCAN", "place": "the interface", "sort": "as an interstitial", "height_over_the_boundary_A": 1.3, "neighbours": "4 O at 2.22 to 2.43 Å", "counts_as_the_interface": true, "energy_eV": {"r2SCAN": 0.24}, "potential_step_eV": {"r2SCAN": -2.28}}, {"relaxed_in": "r2SCAN", "place": "the interface", "sort": "in place of O", "height_over_the_boundary_A": 1.3, "neighbours": "5 O at 2.36 to 2.85 Å and 4 Si at 3.03 to 3.20 Å", "replaces_atom": 119, "moved_off_that_site_A": 4.3, "counts_as_the_interface": true, "energy_eV": {"r2SCAN": 0.0, "HSE06": 0.05}, "potential_step_eV": {"r2SCAN": -2.13, "HSE06": -2.19}}, {"relaxed_in": "r2SCAN", "place": "the interface", "sort": "as an interstitial", "height_over_the_boundary_A": 1.4, "neighbours": "5 O at 2.44 to 2.81 Å and 5 Si at 3.05 to 3.24 Å", "counts_as_the_interface": true, "energy_eV": {"r2SCAN": 0.0, "HSE06": 0.0}, "potential_step_eV": {"r2SCAN": -2.34, "HSE06": -2.44}}, {"relaxed_in": "r2SCAN", "place": "the interface", "sort": "as an interstitial", "height_over_the_boundary_A": 1.4, "neighbours": "5 O at 2.19 to 2.63 Å and 5 Si at 2.88 to 3.09 Å", "counts_as_the_interface": true, "energy_eV": {"r2SCAN": 0.26}, "potential_step_eV": {"r2SCAN": -2.36}}, {"relaxed_in": "r2SCAN", "place": "the interface", "sort": "as an interstitial", "height_over_the_boundary_A": 1.4, "neighbours": "5 O at 2.39 to 2.82 Å and 1 Si at 2.96 Å", "counts_as_the_interface": true, "energy_eV": {"r2SCAN": 0.09, "HSE06": 0.07}, "potential_step_eV": {"r2SCAN": -2.43, "HSE06": -2.55}}, {"relaxed_in": "r2SCAN", "place": "the interior of SiO₂", "sort": "as an interstitial", "height_over_the_boundary_A": 9.7, "neighbours": "4 O at 2.44 to 2.86 Å", "counts_as_the_interface": false, "energy_eV": {"r2SCAN": 1.06}, "raises_the_upper_ends_levels_against_the_lowers_by_eV": {"r2SCAN": -3.12}}], "change_in_an_electrons_potential_energy": {"about": "In r²SCAN, with the dopant on that lowest site: the median over the other atoms in slices of 4 Å, against the deep atoms of Si.", "height_over_the_boundary_A": [-29, -26, -22, -18, -14, -11, -6, -2, 2, 6, 10, 13], "eV": [0.01, 0.01, 0.0, -0.01, -0.04, -0.07, -0.16, -0.68, -1.74, -2.34, -2.34, -2.34]}, "why_null": ["For r²SCAN's segregation energy from SiO₂, HSE06's segregation energy from SiO₂, r²SCAN's partition energy, HSE06's partition energy and the lower density's energy from SiO₂: inside SiO₂ the dopant trades charge with Si, so that its energy there is largely that of charging the slab, and depends on its depth."], "structures": {"about": "Cartesian positions in Å, both relaxed in r²SCAN. The doped one has the lowest site at the interface, and began with the dopant in a hole of the clean one. Atoms count from 1.", "cell": [[7.6995, 0.0, 0.0], [-3.8497, 6.668, 0.0], [0.0, 0.0, 59.3645]], "boundary_z": 37.83, "held_atoms": [73, 74, 75, 76, 77, 78, 79, 80, 81, 82, 83, 84, 85, 87, 95, 97, 102, 103, 104, 105, 106, 133, 135, 136, 137], "clean": ["Si -0.003 0.026 36.989", "Si 1.909 3.301 36.971", "Si -1.857 3.451 37.050", "Si -0.095 6.568 37.022", "Si 0.038 4.425 36.076", "Si 3.847 4.451 36.265", "Si 5.708 1.147 36.424", "Si 1.915 1.099 36.168", "Si 0.008 4.441 33.764", "Si 3.843 4.448 33.896", "Si 5.740 1.131 33.997", "Si 1.921 1.112 33.829", "Si 3.852 2.231 33.096", "Si 1.938 5.596 33.103", "Si -1.942 5.554 33.063", "Si -0.036 2.196 33.088", "Si 3.852 2.227 30.738", "Si 1.931 5.580 30.741", "Si -1.939 5.557 30.711", "Si -0.023 2.209 30.729", "Si 7.694 0.002 29.917", "Si 1.913 3.341 29.978", "Si 5.767 3.334 29.932", "Si 3.845 0.005 29.950", "Si 7.693 0.003 27.568", "Si 1.916 3.339 27.609", "Si 5.768 3.335 27.578", "Si 3.845 0.004 27.591", "Si -0.004 4.449 26.805", "Si 3.838 4.444 26.799", "Si 5.766 1.114 26.792", "Si 1.921 1.120 26.804", "Si -0.004 4.448 24.446", "Si 3.841 4.445 24.442", "Si 5.767 1.114 24.437", "Si 1.921 1.117 24.445", "Si 3.843 2.225 23.651", "Si 1.918 5.559 23.653", "Si -1.931 5.560 23.663", "Si -0.005 2.226 23.657", "Si 3.845 2.225 21.294", "Si 1.920 5.558 21.296", "Si -1.930 5.559 21.303", "Si -0.004 2.225 21.299", "Si -0.004 0.002 20.513", "Si 1.919 3.336 20.510", "Si -1.929 3.337 20.513", "Si 3.844 0.002 20.512", "Si -0.003 0.002 18.155", "Si 1.921 3.336 18.153", "Si -1.928 3.336 18.155", "Si 3.845 0.001 18.154", "Si -0.004 4.447 17.367", "Si 3.846 4.447 17.368", "Si 5.771 1.113 17.369", "Si 1.921 1.113 17.367", "Si -0.003 4.447 15.009", "Si 3.847 4.447 15.010", "Si 5.772 1.113 15.011", "Si 1.922 1.113 15.010", "Si 3.847 2.224 14.224", "Si 1.922 5.558 14.224", "Si -1.928 5.558 14.223", "Si -0.003 2.224 14.224", "Si 3.848 2.223 11.867", "Si 1.923 5.558 11.867", "Si -1.927 5.557 11.866", "Si -0.002 2.223 11.867", "Si 7.698 0.001 11.080", "Si 1.923 3.335 11.080", "Si 5.773 3.335 11.080", "Si 3.848 0.001 11.080", "Si 0.000 0.000 8.728", "Si 1.925 3.334 8.728", "Si -1.925 3.334 8.728", "Si 3.850 0.000 8.728", "Si 0.000 4.445 7.942", "Si 3.850 4.445 7.942", "Si 5.775 1.111 7.942", "Si 1.925 1.111 7.942", "H 0.000 4.445 6.457", "H 3.850 4.445 6.457", "H 5.775 1.111 6.457", "H 1.925 1.111 6.457", "Si 2.287 1.168 51.659", "Si 2.491 3.436 44.731", "Si 1.581 5.508 50.801", "Si 3.311 1.171 46.487", "Si -0.495 3.458 43.922", "Si 3.984 6.159 40.111", "Si -1.504 6.296 43.937", "Si 6.313 1.844 46.240", "Si -1.431 3.344 48.886", "Si 3.271 2.044 42.216", "Si -0.104 3.111 51.699", "Si 1.782 3.826 40.104", "Si 3.868 3.603 50.452", "Si -0.815 6.386 49.168", "Si 3.232 6.323 44.504", "Si -0.975 5.029 39.561", "Si 6.200 1.301 42.102", "H -1.187 3.105 52.683", "H 4.755 4.374 51.335", "H 2.774 0.407 52.812", "H 2.295 6.449 51.670", "O 2.065 0.166 50.391", "O 0.715 6.342 49.714", "O -0.356 0.714 45.705", "O -2.202 5.630 40.468", "O 1.002 3.012 44.299", "O 2.234 2.674 41.144", "O 4.702 1.626 41.550", "O -0.373 6.230 38.627", "O 2.866 2.672 46.100", "O 1.775 3.212 38.610", "O 2.524 5.002 45.069", "O -0.909 2.472 47.642", "O 3.476 3.057 43.483", "O 0.186 0.079 38.617", "O 0.293 4.436 40.406", "O 2.616 4.533 50.013", "O 2.847 0.781 47.976", "O -1.190 4.918 48.621", "O -3.062 5.897 43.852", "O -1.621 3.825 38.657", "O -0.893 2.714 42.561", "O -0.567 5.029 43.649", "O 2.921 4.956 40.202", "O 2.675 0.153 45.421", "O 4.912 1.086 46.415", "O 6.100 0.307 43.385", "O -1.481 3.035 45.142", "O 0.621 4.569 51.729", "O 2.603 0.710 42.792", "O 3.382 2.294 51.261", "O 0.907 1.902 52.067", "O -0.637 2.844 50.195", "O 4.677 3.134 49.123", "O 7.243 0.670 41.044"], "doped": ["Si -0.018 -0.001 36.936", "Si 1.980 3.263 36.907", "Si -1.849 3.422 36.948", "Si -0.097 6.502 36.919", "Si 0.072 4.362 36.066", "Si 3.870 4.446 36.183", "Si 5.687 1.118 36.398", "Si 1.905 1.057 36.132", "Si 0.012 4.411 33.745", "Si 3.842 4.434 33.827", "Si 5.732 1.109 33.962", "Si 1.911 1.090 33.794", "Si 3.841 2.210 33.075", "Si 1.922 5.579 33.082", "Si -1.936 5.536 33.046", "Si -0.048 2.177 33.072", "Si 3.841 2.211 30.717", "Si 1.918 5.565 30.721", "Si -1.937 5.541 30.692", "Si -0.031 2.194 30.713", "Si 7.687 -0.015 29.912", "Si 1.903 3.327 29.964", "Si 5.757 3.319 29.920", "Si 3.837 -0.007 29.930", "Si 7.684 -0.010 27.561", "Si 1.907 3.328 27.596", "Si 5.758 3.324 27.567", "Si 3.835 -0.007 27.573", "Si -0.015 4.438 26.796", "Si 3.828 4.434 26.792", "Si 5.757 1.103 26.784", "Si 1.910 1.109 26.795", "Si -0.014 4.440 24.437", "Si 3.831 4.438 24.435", "Si 5.759 1.106 24.429", "Si 1.910 1.109 24.437", "Si 3.833 2.218 23.647", "Si 1.908 5.551 23.648", "Si -1.941 5.553 23.657", "Si -0.016 2.219 23.650", "Si 3.835 2.220 21.291", "Si 1.910 5.553 21.292", "Si -1.939 5.554 21.298", "Si -0.014 2.220 21.293", "Si -0.014 -0.003 20.510", "Si 1.910 3.331 20.507", "Si -1.939 3.332 20.509", "Si 3.834 -0.003 20.508", "Si -0.012 -0.002 18.152", "Si 1.912 3.332 18.150", "Si -1.937 3.333 18.152", "Si 3.837 -0.002 18.151", "Si -0.013 4.444 17.365", "Si 3.837 4.444 17.366", "Si 5.762 1.110 17.367", "Si 1.912 1.110 17.365", "Si -0.009 4.445 15.008", "Si 3.841 4.445 15.008", "Si 5.765 1.111 15.009", "Si 1.916 1.111 15.008", "Si 3.841 2.222 14.223", "Si 1.916 5.556 14.223", "Si -1.934 5.556 14.222", "Si -0.009 2.222 14.223", "Si 3.844 2.222 11.866", "Si 1.919 5.557 11.866", "Si -1.930 5.556 11.866", "Si -0.006 2.222 11.866", "Si 7.694 0.000 11.080", "Si 1.919 3.334 11.080", "Si 5.769 3.334 11.080", "Si 3.844 0.000 11.080", "Si 0.000 0.000 8.728", "Si 1.925 3.334 8.728", "Si -1.925 3.334 8.728", "Si 3.850 0.000 8.728", "Si 0.000 4.445 7.942", "Si 3.850 4.445 7.942", "Si 5.775 1.111 7.942", "Si 1.925 1.111 7.942", "H 0.000 4.445 6.457", "H 3.850 4.445 6.457", "H 5.775 1.111 6.457", "H 1.925 1.111 6.457", "Si 2.287 1.168 51.659", "Si 2.503 3.436 44.725", "Si 1.581 5.508 50.801", "Si 3.313 1.175 46.489", "Si -0.482 3.457 43.923", "Si 3.993 6.143 40.090", "Si -1.489 6.294 43.944", "Si 6.320 1.841 46.241", "Si -1.430 3.344 48.885", "Si 3.292 2.046 42.226", "Si -0.104 3.111 51.699", "Si 1.806 3.821 40.067", "Si 3.868 3.603 50.452", "Si -0.814 6.387 49.168", "Si 3.241 6.326 44.490", "Si -0.997 4.987 39.479", "Si 6.241 1.301 42.084", "H -1.187 3.105 52.683", "H 4.755 4.374 51.335", "H 2.774 0.407 52.812", "H 2.295 6.449 51.670", "O 2.065 0.166 50.391", "O 0.715 6.342 49.715", "O -0.354 0.709 45.700", "O -2.193 5.598 40.449", "O 1.020 3.001 44.278", "O 2.297 2.641 41.105", "O 4.724 1.629 41.510", "O -0.375 6.237 38.616", "O 2.871 2.676 46.099", "O 2.021 3.170 38.612", "O 2.531 5.004 45.052", "O -0.907 2.466 47.646", "O 3.504 3.058 43.486", "O 0.143 0.016 38.600", "O 0.285 4.353 40.311", "O 2.615 4.533 50.013", "O 2.851 0.787 47.979", "O -1.188 4.918 48.619", "O -3.048 5.907 43.843", "O -1.707 3.773 38.638", "O -0.902 2.726 42.563", "O -0.547 5.030 43.668", "O 2.894 4.982 40.331", "O 2.672 0.155 45.430", "O 4.914 1.089 46.410", "O 6.111 0.315 43.370", "O -1.461 3.037 45.148", "O 0.621 4.569 51.729", "O 2.649 0.705 42.803", "O 3.382 2.294 51.261", "O 0.907 1.902 52.067", "O -0.637 2.844 50.195", "O 4.678 3.136 49.123", "O 7.288 0.696 41.029", "Na 4.164 1.880 39.150"]}, "notes_on_the_results": {"warnings": ["The doped cell has a partly filled band. So its step includes the band bending in Si by any carriers that balance the dopant's charge, and isn't a change in the band offset.", "In r²SCAN the segregation energy from Si changes by −0.35 eV at the lower density, so the main value isn't a lone dopant's."]}, "run_times": ["r²SCAN relaxation in our DFT code, 41 runs (139 to 140 atoms): 63 to 750 s each on 16 vCPUs (AMD EPYC, Intel Xeon).", "search of the dopant's sites with the learned potential PET-MAD (139 atoms): 813 s on 16 vCPUs (AMD EPYC).", "r²SCAN single point in our DFT code, 22 runs (2 to 140 atoms): 4 to 273 s each on 16 vCPUs (AMD EPYC).", "HSE06 single point in our DFT code, 12 runs (2 to 140 atoms): 7 to 236 s each on 16 vCPUs (AMD EPYC, Intel Xeon).", "r²SCAN relaxation in our DFT code, 3 runs (556 to 557 atoms): 221 to 718 s each on 32 vCPUs (AMD EPYC).", "r²SCAN single point in our DFT code, 3 runs (556 to 557 atoms): 184 to 625 s each on 32 vCPUs (AMD EPYC).", "r²SCAN band edges of a bulk crystal in our DFT code, 2 runs (2 atoms): 4 to 5 s each on 16 vCPUs (AMD EPYC).", "HSE06 band edges of a bulk crystal in our DFT code (2 atoms): 6 s on 16 vCPUs (AMD EPYC)."]}